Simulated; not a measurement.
{"formula": "BaIn2O4", "space_group": "Pnma", "property": "infrared spectrum", "method": {"name": "r²SCAN, from the harmonic vibrations at Γ and the Born charges", "program": "dft", "known_error": "In our tests of r²SCAN on 200 measured infrared and Raman lines of 41 crystals, half of the frequencies were within 1.6% and nine in ten within 7%, soft ones worst, but no intensity was compared with a measurement."}, "notes": ["By symmetry, the optical modes are 14Ag + 7B1g + 14B2g + 7B3g, seen in Raman spectra alone; 13B1u + 6B2u + 13B3u, seen in infrared spectra alone; and 7Au, seen in neither.", "Only a few kinds of bond are examined in naming a mode's motion, so it may also stretch others.", "The lines are at their harmonic, transverse frequencies. Stability away from Γ wasn't calculated. Intensities are areas, averaged over directions and for a mole of the formula as it's written. A relative one has the largest as 100, and is null where symmetry forbids the line. Brackets give the direction of the field that is absorbed. Only the main shares of the kinetic energy are given.", "The remaining notes are on the crystal's structure and ground state.", "The gap in r²SCAN is typically 20 to 30% too narrow, by our tests."], "structure": {"cell": {"a": 10.158, "b": 3.328, "c": 11.761}, "sites": [["Ba", "4c", 0.2451, 0.25, 0.1514], ["In", "4c", 0.0701, 0.25, 0.3906], ["In", "4c", 0.0793, 0.25, 0.8937], ["O", "4c", 0.0716, 0.25, 0.5744], ["O", "4c", 0.2934, 0.25, 0.8471], ["O", "4c", 0.3857, 0.25, 0.5153], ["O", "4c", 0.4786, 0.25, 0.2825]], "relaxed_in": "r²SCAN", "starting_structure": "a calculated one from the Alexandria database"}, "values": {"infrared_active_lines": 32, "strongest_line_cm-1": 314, "its_intensity_km_per_mol": 1317, "total_intensity_km_per_mol": 4840, "highest_polar_longitudinal_frequency_cm-1": 553, "lines": [{"frequency_cm-1": 58, "symmetry": "Au", "relative_intensity": null, "raman_active": false, "kinetic_energy": "Ba 57%, In 35%"}, {"frequency_cm-1": 71, "symmetry": "B1u (∥ c)", "relative_intensity": 0, "raman_active": false, "kinetic_energy": "In 48%, Ba 43%"}, {"frequency_cm-1": 75, "symmetry": "B3u (∥ a)", "relative_intensity": 0, "raman_active": false, "kinetic_energy": "Ba 49%, In 40%"}, {"frequency_cm-1": 76, "symmetry": "B1g", "relative_intensity": null, "raman_active": true, "kinetic_energy": "Ba 95%"}, {"frequency_cm-1": 76, "symmetry": "B3g", "relative_intensity": null, "raman_active": true, "kinetic_energy": "Ba 98%"}, {"frequency_cm-1": 79, "symmetry": "Au", "relative_intensity": null, "raman_active": false, "kinetic_energy": "In 82%"}, {"frequency_cm-1": 80, "symmetry": "Ag", "relative_intensity": null, "raman_active": true, "kinetic_energy": "In 51%, Ba 41%"}, {"frequency_cm-1": 86, "symmetry": "B2u (∥ b)", "relative_intensity": 0, "raman_active": false, "kinetic_energy": "Ba 51%, In 46%"}, {"frequency_cm-1": 93, "symmetry": "Au", "relative_intensity": null, "raman_active": false, "kinetic_energy": "In 59%, Ba 35%"}, {"frequency_cm-1": 95, "symmetry": "B1g", "relative_intensity": null, "raman_active": true, "kinetic_energy": "In 87%"}, {"frequency_cm-1": 96, "symmetry": "Ag", "relative_intensity": null, "raman_active": true, "kinetic_energy": "Ba 79%, In 18%"}, {"frequency_cm-1": 99, "symmetry": "B3u (∥ a)", "relative_intensity": 0, "raman_active": false, "kinetic_energy": "In 80%"}, {"frequency_cm-1": 101, "symmetry": "B2u (∥ b)", "relative_intensity": 0, "raman_active": false, "kinetic_energy": "In 77%, Ba 16%"}, {"frequency_cm-1": 101, "symmetry": "B2g", "relative_intensity": null, "raman_active": true, "kinetic_energy": "Ba 58%, In 39%"}, {"frequency_cm-1": 106, "symmetry": "B3g", "relative_intensity": null, "raman_active": true, "kinetic_energy": "In 93%"}, {"frequency_cm-1": 111, "symmetry": "B2g", "relative_intensity": null, "raman_active": true, "kinetic_energy": "Ba 55%, In 42%"}, {"frequency_cm-1": 112, "symmetry": "B1u (∥ c)", "relative_intensity": 0, "raman_active": false, "kinetic_energy": "In 80%"}, {"frequency_cm-1": 116, "symmetry": "B3g", "relative_intensity": null, "raman_active": true, "kinetic_energy": "In 91%"}, {"frequency_cm-1": 122, "symmetry": "B1g", "relative_intensity": null, "raman_active": true, "kinetic_energy": "In 94%"}, {"frequency_cm-1": 131, "symmetry": "Ag", "relative_intensity": null, "raman_active": true, "kinetic_energy": "In 57%, Ba 40%"}, {"frequency_cm-1": 135, "symmetry": "B3u (∥ a)", "relative_intensity": 0, "raman_active": false, "kinetic_energy": "In 62%, Ba 25%"}, {"frequency_cm-1": 144, "symmetry": "B1u (∥ c)", "relative_intensity": 5, "raman_active": false, "kinetic_energy": "Ba 48%, In 40%"}, {"frequency_cm-1": 145, "symmetry": "B2g", "relative_intensity": null, "raman_active": true, "kinetic_energy": "In 60%, Ba 24%, O 17%"}, {"frequency_cm-1": 155, "symmetry": "B1u (∥ c)", "relative_intensity": 0, "raman_active": false, "kinetic_energy": "In 71%, Ba 20%"}, {"frequency_cm-1": 170, "symmetry": "B3u (∥ a)", "relative_intensity": 5, "raman_active": false, "kinetic_energy": "Ba 57%, In 36%"}, {"frequency_cm-1": 172, "symmetry": "B2g", "relative_intensity": null, "raman_active": true, "kinetic_energy": "Ba 50%, In 44%"}, {"frequency_cm-1": 178, "symmetry": "Ag", "relative_intensity": null, "raman_active": true, "kinetic_energy": "In 96%"}, {"frequency_cm-1": 190, "symmetry": "B3u (∥ a)", "relative_intensity": 0, "raman_active": false, "kinetic_energy": "In 59%, Ba 29%"}, {"frequency_cm-1": 195, "symmetry": "B1u (∥ c)", "relative_intensity": 0, "raman_active": false, "kinetic_energy": "Ba 46%, In 44%"}, {"frequency_cm-1": 197, "symmetry": "B2g", "relative_intensity": null, "raman_active": true, "kinetic_energy": "In 89%"}, {"frequency_cm-1": 202, "symmetry": "Ag", "relative_intensity": null, "raman_active": true, "kinetic_energy": "In 60%, Ba 20%, O 20%"}, {"frequency_cm-1": 215, "symmetry": "Ag", "relative_intensity": null, "raman_active": true, "kinetic_energy": "In 56%, O 29%, Ba 15%"}, {"frequency_cm-1": 219, "symmetry": "B2g", "relative_intensity": null, "raman_active": true, "kinetic_energy": "In 82%"}, {"frequency_cm-1": 237, "symmetry": "B2g", "relative_intensity": null, "raman_active": true, "kinetic_energy": "O 81%, In 19%"}, {"frequency_cm-1": 248, "symmetry": "B1u (∥ c)", "relative_intensity": 9, "raman_active": false, "kinetic_energy": "O 94%"}, {"frequency_cm-1": 256, "symmetry": "B3u (∥ a)", "relative_intensity": 41, "raman_active": false, "kinetic_energy": "O 88%"}, {"frequency_cm-1": 264, "symmetry": "Ag", "relative_intensity": null, "raman_active": true, "kinetic_energy": "O 85%, In 15%"}, {"frequency_cm-1": 269, "symmetry": "B3u (∥ a)", "relative_intensity": 0, "raman_active": false, "kinetic_energy": "O 84%, In 16%"}, {"frequency_cm-1": 286, "symmetry": "Ag", "relative_intensity": null, "raman_active": true, "kinetic_energy": "O 67%, In 31%"}, {"frequency_cm-1": 291, "symmetry": "B1u (∥ c)", "relative_intensity": 60, "raman_active": false, "kinetic_energy": "O 85%, In 15%"}, {"frequency_cm-1": 299, "symmetry": "Au", "relative_intensity": null, "raman_active": false, "kinetic_energy": "O 97%", "motion": "stretches In–O"}, {"frequency_cm-1": 301, "symmetry": "B2u (∥ b)", "relative_intensity": 3, "raman_active": false, "kinetic_energy": "O 98%", "motion": "stretches In–O"}, {"frequency_cm-1": 309, "symmetry": "B3g", "relative_intensity": null, "raman_active": true, "kinetic_energy": "O 95%", "motion": "stretches In–O"}, {"frequency_cm-1": 309, "symmetry": "B1g", "relative_intensity": null, "raman_active": true, "kinetic_energy": "O 93%", "motion": "stretches In–O"}, {"frequency_cm-1": 314, "symmetry": "B2u (∥ b)", "relative_intensity": 100, "raman_active": false, "kinetic_energy": "O 85%", "motion": "stretches In–O"}, {"frequency_cm-1": 314, "symmetry": "Au", "relative_intensity": null, "raman_active": false, "kinetic_energy": "O 93%", "motion": "stretches In–O"}, {"frequency_cm-1": 315, "symmetry": "B1u (∥ c)", "relative_intensity": 7, "raman_active": false, "kinetic_energy": "O 86%", "motion": "stretches In–O"}, {"frequency_cm-1": 318, "symmetry": "B2g", "relative_intensity": null, "raman_active": true, "kinetic_energy": "O 94%", "motion": "stretches In–O"}, {"frequency_cm-1": 318, "symmetry": "B3u (∥ a)", "relative_intensity": 63, "raman_active": false, "kinetic_energy": "O 89%", "motion": "stretches In–O"}, {"frequency_cm-1": 326, "symmetry": "B2u (∥ b)", "relative_intensity": 18, "raman_active": false, "kinetic_energy": "O 98%", "motion": "stretches In–O"}, {"frequency_cm-1": 331, "symmetry": "B3g", "relative_intensity": null, "raman_active": true, "kinetic_energy": "O 96%", "motion": "stretches In–O"}, {"frequency_cm-1": 335, "symmetry": "Au", "relative_intensity": null, "raman_active": false, "kinetic_energy": "O 93%", "motion": "stretches In–O"}, {"frequency_cm-1": 336, "symmetry": "B1g", "relative_intensity": null, "raman_active": true, "kinetic_energy": "O 97%", "motion": "stretches In–O"}, {"frequency_cm-1": 340, "symmetry": "Ag", "relative_intensity": null, "raman_active": true, "kinetic_energy": "O 97%", "motion": "stretches In–O"}, {"frequency_cm-1": 355, "symmetry": "B2g", "relative_intensity": null, "raman_active": true, "kinetic_energy": "O 96%", "motion": "stretches In–O"}, {"frequency_cm-1": 361, "symmetry": "B3u (∥ a)", "relative_intensity": 7, "raman_active": false, "kinetic_energy": "O 89%", "motion": "stretches In–O"}, {"frequency_cm-1": 363, "symmetry": "Au", "relative_intensity": null, "raman_active": false, "kinetic_energy": "O 92%", "motion": "stretches In–O"}, {"frequency_cm-1": 365, "symmetry": "Ag", "relative_intensity": null, "raman_active": true, "kinetic_energy": "O 96%", "motion": "stretches In–O"}, {"frequency_cm-1": 369, "symmetry": "B2u (∥ b)", "relative_intensity": 7, "raman_active": false, "kinetic_energy": "O 92%", "motion": "stretches In–O"}, {"frequency_cm-1": 383, "symmetry": "B1u (∥ c)", "relative_intensity": 9, "raman_active": false, "kinetic_energy": "O 93%", "motion": "stretches In–O"}, {"frequency_cm-1": 389, "symmetry": "B1g", "relative_intensity": null, "raman_active": true, "kinetic_energy": "O 97%", "motion": "stretches In–O"}, {"frequency_cm-1": 395, "symmetry": "B1u (∥ c)", "relative_intensity": 23, "raman_active": false, "kinetic_energy": "O 94%", "motion": "stretches In–O"}, {"frequency_cm-1": 396, "symmetry": "B3g", "relative_intensity": null, "raman_active": true, "kinetic_energy": "O 97%", "motion": "stretches In–O"}, {"frequency_cm-1": 399, "symmetry": "Ag", "relative_intensity": null, "raman_active": true, "kinetic_energy": "O 96%", "motion": "stretches In–O"}, {"frequency_cm-1": 404, "symmetry": "B3g", "relative_intensity": null, "raman_active": true, "kinetic_energy": "O 96%", "motion": "stretches In–O"}, {"frequency_cm-1": 406, "symmetry": "B1g", "relative_intensity": null, "raman_active": true, "kinetic_energy": "O 96%", "motion": "stretches In–O"}, {"frequency_cm-1": 408, "symmetry": "B2g", "relative_intensity": null, "raman_active": true, "kinetic_energy": "O 94%"}, {"frequency_cm-1": 409, "symmetry": "B3u (∥ a)", "relative_intensity": 5, "raman_active": false, "kinetic_energy": "O 98%", "motion": "stretches In–O"}, {"frequency_cm-1": 447, "symmetry": "B2g", "relative_intensity": null, "raman_active": true, "kinetic_energy": "O 97%", "motion": "stretches In–O"}, {"frequency_cm-1": 461, "symmetry": "Ag", "relative_intensity": null, "raman_active": true, "kinetic_energy": "O 99%", "motion": "stretches In–O"}, {"frequency_cm-1": 464, "symmetry": "B3u (∥ a)", "relative_intensity": 0, "raman_active": false, "kinetic_energy": "O 94%", "motion": "stretches In–O"}, {"frequency_cm-1": 489, "symmetry": "B1u (∥ c)", "relative_intensity": 3, "raman_active": false, "kinetic_energy": "O 91%"}, {"frequency_cm-1": 508, "symmetry": "B2g", "relative_intensity": null, "raman_active": true, "kinetic_energy": "O 95%", "motion": "stretches In–O"}, {"frequency_cm-1": 519, "symmetry": "B1u (∥ c)", "relative_intensity": 0, "raman_active": false, "kinetic_energy": "O 97%", "motion": "stretches In–O"}, {"frequency_cm-1": 519, "symmetry": "Ag", "relative_intensity": null, "raman_active": true, "kinetic_energy": "O 99%", "motion": "stretches In–O"}, {"frequency_cm-1": 533, "symmetry": "B2g", "relative_intensity": null, "raman_active": true, "kinetic_energy": "O 97%", "motion": "stretches In–O"}, {"frequency_cm-1": 540, "symmetry": "B3u (∥ a)", "relative_intensity": 0, "raman_active": false, "kinetic_energy": "O 90%", "motion": "stretches In–O"}, {"frequency_cm-1": 543, "symmetry": "B3u (∥ a)", "relative_intensity": 0, "raman_active": false, "kinetic_energy": "O 99%", "motion": "stretches In–O"}, {"frequency_cm-1": 544, "symmetry": "B1u (∥ c)", "relative_intensity": 0, "raman_active": false, "kinetic_energy": "O 96%", "motion": "stretches In–O"}, {"frequency_cm-1": 552, "symmetry": "B2g", "relative_intensity": null, "raman_active": true, "kinetic_energy": "O 96%", "motion": "stretches In–O"}, {"frequency_cm-1": 554, "symmetry": "Ag", "relative_intensity": null, "raman_active": true, "kinetic_energy": "O 97%", "motion": "stretches In–O"}]}, "ground_state": {"method": "r²SCAN", "program": "dft", "energy_above_hull_meV_per_atom": 0, "magnetic_order": "none"}, "notes_on_the_results": {"notes": ["The Born charges, as means over directions and each element's atoms, are 2.73 for Ba, 3.35 for In and −2.36 for O."]}, "run_times": {"this_property": ["r²SCAN DFPT Γ-point phonons, permittivity and Born charges with their ground state (28 atoms, 40 k-points, further k-points of its own for the field's response): 1.9 min on 16 vCPUs (Intel Xeon)."]}}